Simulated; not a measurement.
{"formula": "Rb2Mg2BiSb", "space_group": "P4mm", "property": "spin–orbit splittings at the band edges", "method": {"name": "r²SCAN with spin–orbit coupling", "program": "dft", "known_error": "In our tests on 11 semiconductors with no atom heavier than tellurium, r²SCAN's split-off energies were typically 5% under the measured ones (in Carrier and Wei, arXiv:cond-mat/0403409), while its gaps are usually too narrow, and its spin splittings have had only one test against measurement (Sakano et al., arXiv:1205.3005)."}, "notes": ["The bands, and so the gap, were made self-consistent with spin–orbit coupling, with no atom moved.", "The remaining notes are on the crystal's structure and ground state.", "Without spin–orbit coupling, the gap in r²SCAN+rVV10 of a compound of Pb, Bi or Po can be far wider than the real one, as it is in PbTe and Bi₂Te₃.", "With spin–orbit coupling a gap in r²SCAN+rVV10 is usually too narrow, so it needn't be nearer the real one than the gap without."], "values": {"r²SCAN_gap_without_the_coupling_eV": 1.32, "r²SCAN_gap_with_the_coupling_eV": 0.92, "valence_top_at": "Z", "conduction_bottom_at": "Γ", "valence_spin_splitting_meV": 0, "valence_spin_splitting_coefficient_α_eV_Å": "under 0.05", "conduction_spin_splitting_meV": 0, "conduction_spin_splitting_coefficient_α_eV_Å": 0.12}, "structure": {"cell": {"a": 4.907, "c": 8.547}, "sites": [["Rb", "1a", 0, 0, 0], ["Rb", "1b", 0.5, 0.5, 0.2933], ["Mg", "2c", 0.5, 0, 0.6514], ["Bi", "1a", 0, 0, 0.4536], ["Sb", "1b", 0.5, 0.5, 0.8398]], "relaxed_in": "r²SCAN+rVV10", "starting_structure": "a calculated one from the Open Quantum Materials Database"}, "ground_state": {"method": "r²SCAN+rVV10", "program": "dft", "energy_above_hull_meV_per_atom": 1, "magnetic_order": "none"}, "notes_on_the_results": {"notes": ["Without the coupling, neither edge is a threefold level that lies clear of the other bands, so no split-off energy is given.", "Spins at the valence edge: the band's two branches lie within 1 meV of each other. Near Z they have no splitting that is linear in k, or one with a coefficient under 0.05 eV Å. The fit gives about 0.006, which is too small to be resolved here.", "Spins at the conduction edge: the band's two branches lie within 1 meV of each other. Near Γ they part by 2αk, with a linear coefficient α of 0.12 eV Å across [0 0 1] and next to nothing along it. The spins circle round the point at right angles to k, in Rashba's pattern. Their component along any one axis makes up at most 50% of their squared length, with each direction of k weighted by its splitting squared. Rashba's pattern makes up 100% of the spins' squared length, with the same weights."]}, "run_times": {"this_property": ["r²SCAN single point, 2 runs (6 atoms): 12 s (75 k-points) and 20 s (192 k-points) on 4 vCPUs (Intel Xeon).", "r²SCAN single point with band energies, 2 runs (6 atoms, 75 k-points): 12 s (bands at 19 k-points) and 27 s (bands at 59 k-points) on 4 vCPUs (Intel Xeon).", "r²SCAN+SOC single point with band energies (6 atoms, 75 k-points, with a search for the band edges over many further k-points): 25 s on 16 vCPUs (Intel Xeon).", "Together these used 11 vCPU-minutes."]}}